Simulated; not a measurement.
{"formula": "KAg2MoCl8", "space_group": "P-1", "property": "plasma frequency and Fermi velocity", "method": {"name": "r²SCAN+U+rVV10 (U = 2.7 eV on Mo)", "program": "The DFT code and BoltzTraP2 26.3.1", "known_error": "In our tests on 28 metals, its plasma frequencies missed the measured ones by 13% in the median and were mostly too high, most of all in the magnets Fe and FeSn, at 1.7 and 2.6 times the measured."}, "notes": ["BoltzTraP2 interpolated the bands from 946 irreducible k-points. The sums over the Fermi surface are at 300 K, without spin–orbit coupling. The plasma frequency is Drude's, unscreened. All electrons are taken to have one mean free path λ, which isn't calculated. Correlations that make electrons heavier are left out.", "These figures depend on the U, and this method can leave a real Mott insulator metallic.", "These are the figures of the magnetic order that is given, and can change much with that order.", "The remaining notes are on the crystal's structure and ground state.", "r²SCAN+U+rVV10 can choose the wrong magnetic order, or give one to a crystal that really has none."], "caution": "Some of these results are doubtful; see the notes after them.", "values": {"plasma_frequency_eV": 0.4, "rms_fermi_velocity_1e5_m_per_s": 1.36, "resistivity_times_mean_free_path_1e-16_ohm_m2": 481, "lowest_plasma_frequency_eV": 0.16, "highest_plasma_frequency_eV": 0.58, "resistivity_times_mean_free_path_along_best_axis_1e-16_ohm_m2": 245, "resistivity_times_mean_free_path_along_worst_axis_1e-16_ohm_m2": null, "spin_polarisation_of_current_percent": 96}, "structure": {"cell": {"a": 6.475, "b": 6.058, "c": 8.666, "alpha": 119.14, "beta": 90.04, "gamma": 96.16}, "sites": [["K", "1a", 0, 0, 0], ["Ag", "2i", 0.4914, 0.7534, 0.2371], ["Mo", "1b", 0, 0, 0.5], ["Cl", "2i", 0.0334, 0.6499, 0.2143], ["Cl", "2i", 0.1654, 0.7975, 0.6304], ["Cl", "2i", 0.3386, 0.1958, 0.4715], ["Cl", "2i", 0.5003, 0.2784, 0.0655]], "relaxed_in": "r²SCAN+U+rVV10 (U = 2.7 eV on Mo)", "starting_structure": "a calculated one from the Alexandria database"}, "ground_state": {"method": "r²SCAN+U+rVV10", "program": "dft", "energy_above_hull_meV_per_atom": 55, "magnetic_order": "ferromagnetic", "kind_of_order_is_decided_in_this_method": false}, "notes_on_the_results": {"notes": ["The plasma frequency is 0.58 eV at 7° from the normal to the ac plane, 0.33 at 5° from c and 0.16 at 3° from the normal to the bc plane, with a root mean square of 0.40.", "The resistivity times λ is 245 × 10⁻¹⁶ Ω m² at 9° from the normal to the ac plane, 645 at 8° from c and 1600 at 2° from the normal to the bc plane, with a harmonic mean of 481. A product of over 999 isn't given as a value, since it is only rough, and the k-mesh's noise can make it far too low.", "The mean plasma frequency is 0.39 eV for the majority spin and 0.05 eV for the minority spin, which add in squares. In these sums the two spins have 0.07 and 0.01 states per eV and atom, with root-mean-square velocities of 1.43 and 0.57 × 10⁵ m/s. With one relaxation time, the current's spin polarisation is 96%, in favour of the majority spin.", "A plasma frequency under 0.2 eV may be mostly the k-mesh's noise.", "In this method it has few carriers, whose number rests on a slight overlap of the bands, so these figures are only rough.", "The remaining notes are on the crystal's structure and ground state.", "The crystal's relaxation moved far from the starting structure.", "The magnetic order is undecided, since the states that were compared may fill their orbitals differently.", "The crystal comes out as a metal with its U, which suits insulators: a U favours moments, and an order of charges or orbitals that would open a gap can be missed."]}, "run_times": {"this_property": ["r²SCAN+U+rVV10 single point with band energies, 6 runs (12 atoms, 320 k-points, spin-polarised): from 35 s (bands at 320 k-points) to 93 s (bands at 386 k-points) on 16 vCPUs, summing to 7.1 min.", "BoltzTraP2, band interpolation and Boltzmann transport, 3 runs (12 atoms): from 2 s (4 bands, 141 irreducible k-points) to 4 s (5 bands, 946 irreducible k-points) on 4 vCPUs (Intel Xeon), summing to 8 s.", "Together these used 1.9 vCPU-hours."]}}